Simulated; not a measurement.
{"formula": "La3AuSiSe7", "space_group": "P6_3", "property": "spin–orbit splittings at the band edges", "method": {"name": "r²SCAN with spin–orbit coupling", "program": "dft", "known_error": "In our tests on 11 semiconductors with no atom heavier than tellurium, r²SCAN's split-off energies were typically 5% under the measured ones (in Carrier and Wei, arXiv:cond-mat/0403409), while its gaps are usually too narrow, and its spin splittings have had only one test against measurement (Sakano et al., arXiv:1205.3005)."}, "notes": ["The bands, and so the gap, were made self-consistent with spin–orbit coupling, with no atom moved.", "Coordinates of k are in the reciprocal axes of the conventional cell.", "The remaining notes are on the crystal's structure and ground state.", "The gap in r²SCAN+rVV10 is typically 20 to 30% too narrow, by our tests."], "values": {"r²SCAN_gap_without_the_coupling_eV": 1.82, "r²SCAN_gap_with_the_coupling_eV": 1.75, "valence_top_at": "near k = (0, 0, 0.19)", "conduction_bottom_at": "K", "valence_spin_splitting_meV": 110, "conduction_spin_splitting_meV": 0}, "structure": {"cell": {"a": 10.784, "c": 6.115}, "sites": [["La", "6c", 0.1262, 0.3567, 0], ["Au", "2a", 0, 0, 0.4749], ["Si", "2b", "1/3", "2/3", 0.5894], ["Se", "2b", "1/3", "2/3", 0.2213], ["Se", "6c", 0.0935, 0.2671, 0.4873], ["Se", "6c", 0.1098, 0.5851, 0.7333]], "relaxed_in": "r²SCAN+rVV10", "starting_structure": "a guess, made by putting other elements into another crystal's structure, and relaxing or resizing it with learned potentials"}, "ground_state": {"method": "r²SCAN+rVV10", "program": "dft", "energy_above_hull_meV_per_atom": 0, "magnetic_order": "none"}, "notes_on_the_results": {"notes": ["Without the coupling, neither edge is a threefold level that lies clear of the other bands, so no split-off energy is given.", "Spins at the valence edge: the band's two branches lie 106 meV apart. The edge lies 0.193 Å⁻¹ from Γ, where time reversal makes them meet, and 55 meV higher than the band there. The mean of the two branches is higher at the edge too, and without the coupling the edge already lies 0.29 Å⁻¹ from Γ. So it has been moved by something besides the splitting, and no linear coefficient describes it. Close to Γ the band's branches part by 2αk, with α of 0.70 eV Å along [0 0 1] and next to nothing across it, which doesn't count as the edge's.", "Spins at the conduction edge: the band's two branches lie within 1 meV of each other. The edge is a valley away from the k-points at which time reversal makes them meet, so it has no linear coefficient."]}, "run_times": {"this_property": ["r²SCAN single point (24 atoms, 36 k-points): 46 s on 4 vCPUs (Intel Xeon).", "r²SCAN single point (24 atoms, 96 k-points): 40 s on 16 vCPUs (Intel Xeon).", "r²SCAN single point with band energies, 3 runs (24 atoms, 36 k-points): from 26 s (bands at 22 k-points) to 47 s (bands at 14 k-points) on 16 vCPUs (Intel Xeon), summing to 1.9 min.", "r²SCAN+SOC single point with band energies (24 atoms, 36 k-points, with a search for the band edges over many further k-points): 6.8 min on 16 vCPUs (Intel Xeon).", "Together these used 2.5 vCPU-hours."]}}